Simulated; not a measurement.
{"formula": "Na3TlPu2Se6", "space_group": "C2/m", "property": "effective masses", "method": {"name": "r²SCAN+rVV10 without spin–orbit coupling or phonons, as the bare bands' conductivity masses, averaged over each edge's carriers at 300 K", "program": "The DFT code and BoltzTraP2 26.3.1"}, "notes": ["A carrier's mass is the harmonic mean over directions.", "The distance to the next band is the least at one k-point, among the states within 0.1 eV of the edge.", "The moments are held in their order, which a real crystal may have lost at 300 K. Another order, even of nearly the same energy, can halve or double a heavy mass.", "Values are capped at 50 mₑ. A heavier mass is only rough, and the interpolation's noise can make it far too light.", "In reality an actinide's 5f bands are much changed by spin–orbit coupling and by correlation, which are left out, so the figures for any edge that is made of them are only a rough guide.", "The remaining notes are on the crystal's structure and ground state.", "A partly filled 5f shell has several states in r²SCAN, and a calculation can end in one that is up to 0.1 eV per atom above the lowest, with another gap and another ranking of the magnetic orders.", "r²SCAN puts the filled 5f levels of plutonium too high and the empty ones too low, so the real gap may be much wider than r²SCAN's.", "The ground state's band edges weren't searched for again with spin–orbit coupling, so its gap with that may be too wide. The ground state's two gaps alone don't show whether spin–orbit coupling has inverted the bands.", "r²SCAN+rVV10 can choose the wrong magnetic order, or give one to a crystal that really has none."], "caution": "Some of these results are doubtful; see the notes after them.", "structure": {"cell": {"a": 7.39, "b": 12.898, "c": 7.183, "beta": 110.78}, "sites": [["Na", "2a", 0, 0, 0], ["Na", "4g", 0, 0.3468, 0], ["Tl", "2d", 0, 0.5, 0.5], ["Pu", "4h", 0, 0.1683, 0.5], ["Se", "4i", 0.2125, 0, 0.7369], ["Se", "8j", 0.2348, 0.1843, 0.263]], "relaxed_in": "r²SCAN+rVV10", "starting_structure": "a calculated one from the Alexandria database"}, "values": {"electron_mass_mₑ": 11, "electron_masses_by_direction_mₑ": {"along a": 4.9, "along b": 13, "normal to the ab plane": "over 50"}, "electron_density_of_states_mass_mₑ": 10, "effective_density_of_conduction_states_at_300_K_per_cm3": 8e+20, "distance_to_the_next_conduction_band_of_its_spin_eV": 0.0, "hole_mass_mₑ": 3.2, "hole_masses_by_direction_mₑ": {"along b": 2.0, "along a": 2.4, "normal to the ab plane": 34}, "hole_density_of_states_mass_mₑ": 5.4, "effective_density_of_valence_states_at_300_K_per_cm3": 3.1e+20, "distance_to_the_next_valence_band_of_its_spin_eV": 0.0}, "ground_state": {"method": "r²SCAN+rVV10", "program": "dft", "energy_above_hull_meV_per_atom": 25, "magnetic_order": "antiferromagnetic", "kind_of_order_is_decided_in_this_method": false}, "notes_on_the_results": {"notes": ["Spin–orbit coupling, which is left out, takes much of r²SCAN+rVV10's gap, so the real masses may be far from these, and even several times lighter.", "Electrons: 4.86 mₑ along a, 13.3 along b and 510 normal to the ab plane, with a harmonic mean of 10.6. Their density-of-states mass, with all bands and valleys, is 10.1 mₑ. At the edge's own wavevector, the next band of its spin lies 0.17 eV higher. Among the states within 0.1 eV of the edge, that vertical distance falls to zero.", "The gap of these bands, 0.16 eV, is well under HSE06's, 0.52, so their edges may be other states than the real ones, or have other shapes.", "The magnetic cell is twice as large as the crystal's primitive cell. That folds the bands, so the next band can be the same one, brought from another wavevector.", "The remaining notes are on the crystal's structure and ground state.", "The ground state's moments on plutonium are the spins alone, without the orbital moments that spin–orbit coupling brings. The real moments on plutonium, and their order, may be quite different, or they may vanish.", "The magnetic order is undecided, since the lowest states are too close to rank with confidence."], "on_the_method": {"known_error": "We have no test on magnets or on bands as narrow as its electrons' and holes', whose masses depend strongly on the functional, and whose real carriers often hop as small polarons."}}, "run_times": {"this_property": ["r²SCAN+rVV10 single point with band energies, 6 runs (24 atoms, 60 k-points, spin-polarised): from 2.7 min (bands at 32 k-points) to 8.9 min (bands at 320 k-points) on 16 vCPUs (Intel Xeon), summing to 35 min.", "BoltzTraP2, band interpolation and Boltzmann transport (24 atoms, 16 bands, 486 irreducible k-points): 8 s on 4 vCPUs (Intel Xeon).", "Together these used 9.3 vCPU-hours."]}}